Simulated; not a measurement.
{"formula": "Co2As2O7", "space_group": "Cm", "property": "effective masses", "method": {"name": "r²SCAN+U without spin–orbit coupling or phonons, as the bare bands' conductivity masses, averaged over each edge's carriers at 300 K", "program": "The DFT code and BoltzTraP2 26.3.1"}, "notes": ["A carrier's mass is the harmonic mean over directions.", "The distance to the next band is the least at one k-point, among the states within 0.1 eV of the edge.", "The moments are held in their order, which a real crystal may have lost at 300 K. Another order, even of nearly the same energy, can halve or double a heavy mass.", "These masses can depend strongly on the U, and with the same U two codes differed by a quarter in one of our tests. Real carriers in such a crystal may hop as small polarons, which are left out.", "The remaining notes are on the crystal's structure and ground state.", "In our tests on oxides, the gap in r²SCAN with a U missed measured ones by 0.5 eV on average, and was about as often too wide as too narrow.", "r²SCAN+U can choose the wrong magnetic order, or give one to a crystal that really has none."], "caution": "Some of these results are doubtful; see the notes after them.", "values": {"electron_mass_mₑ": 0.4, "electron_masses_by_direction_mₑ": {"at 14° from [10−1]": 0.36, "along b": 0.41, "at 4° from [101]": 0.42}, "electron_density_of_states_mass_mₑ": 0.39, "effective_density_of_conduction_states_at_300_K_per_cm3": 6.1e+18, "distance_to_the_next_conduction_band_of_its_spin_eV": 0.8, "hole_mass_mₑ": 16, "hole_masses_by_direction_mₑ": {"at 2° from the normal to the ab plane": 9.7, "along b": 20, "at 2° from a": 26}, "hole_density_of_states_mass_mₑ": 18, "effective_density_of_valence_states_at_300_K_per_cm3": 2e+21, "distance_to_the_next_valence_band_of_its_spin_eV": 0.0}, "structure": {"cell": {"a": 6.539, "b": 8.54, "c": 4.79, "beta": 102.24}, "sites": [["Co", "4b", 0, 0.1922, 0], ["As", "2a", 0.252, 0, 0.6052], ["As", "2a", 0.7212, 0, 0.4146], ["O", "2a", 0.1162, 0, 0.2645], ["O", "2a", 0.5135, 0, 0.5775], ["O", "2a", 0.9117, 0, 0.715], ["O", "4b", 0.2248, 0.3377, 0.2201], ["O", "4b", 0.2534, 0.168, 0.7908]], "relaxed_in": "r²SCAN+U (U = 2.3 eV on Co)", "starting_structure": "a calculated one from the Materials Project"}, "ground_state": {"method": "r²SCAN+U", "program": "dft", "energy_above_hull_meV_per_atom": 19, "magnetic_order": "antiferromagnetic"}, "notes_on_the_results": {"notes": ["The magnetic cell is twice as large as the crystal's primitive cell. That folds the bands, so the next band can be the same one, brought from another wavevector.", "The remaining notes are on the crystal's structure and ground state.", "The crystal's relaxation began in space group P1 with 11 atoms in the primitive cell, and ended within 0.03 Å of the higher symmetry of space group Cm.", "Another structure of this formula, a measured one (COD 2104872) in space group P-1, lies 6 meV per atom below the crystal."], "on_the_method": {"known_error": "We have no test on magnets or on bands as narrow as its holes', whose masses depend strongly on the functional and the U, and whose real carriers often hop as small polarons."}}, "run_times": {"this_property": ["r²SCAN+U single point with band energies, 5 runs (22 atoms, 168 k-points, spin-polarised): from 57 s (bands at 114 k-points) to 2.5 min (bands at 320 k-points) on 16 vCPUs (AMD EPYC), summing to 9.7 min.", "BoltzTraP2, band interpolation and Boltzmann transport (22 atoms, 10 bands, 639 irreducible k-points): 9 s on 4 vCPUs (Intel Xeon).", "Together these used 2.6 vCPU-hours."]}}